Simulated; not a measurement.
{"film": "amorphous SiO₂ with one OH group to six Si", "gas": "CO₂", "method": "Plane-wave PAW DFT in VASP 6.6.1, at Γ, in fixed periodic cells with one neutral molecule or atom of the gas. The learned potential PET-MAD-S 1.6, with D3, proposed the sites and paths, and chose the optimiser's steps. Any structure here was then relaxed on r²SCAN+rVV10's own forces, with a cutoff of 400 eV and VASP's standard PAW datasets for most non-metals. Those settings also gave the vibrations, and leave multiple bonds such as N₂'s about 1% too long. Energies are single points at those structures, with more accurate datasets and a cutoff of 600 eV, in r²SCAN+rVV10, rev-vdW-DF2, PBE0-D3(BJ) and r²SCAN. The last lacks long-range dispersion, and any of them may prefer another site or path than the first's. Spin is assumed to be absent. Energies have no zero-point or thermal term, unless they say so.", "cells": "The film is modelled by 5 periodic cells, with no surface, which were chosen from 12 for a low energy and a wide gap. Each was built from chosen groups, with no dangling bond, by Wooten, Winer and Weaire's bond switching on our own rough springs, at a chosen 2.15 g/cm³, so its chemistry is assumed, and a deposited film has more defects. The learned potential PET-MAD-S 1.6 then relaxed each, with or without a brief anneal, and kept whichever of 60 or more local disturbances lowered it, and r²SCAN+rVV10 relaxed it to zero stress. This case tried 5 of them, with their atoms relaxed again in VASP.", "check_against_measurements": "This case has no verdict of its own. r²SCAN+rVV10's medians, with zero-point energy, were compared with measurements by marks that were set beforehand. Plain, melt-quenched amorphous SiO₂ passes, against silica glass. For He, Ne, H₂, O₂, Ar and N₂ the barriers to diffusion are off by 0.11 eV (14%) on average, and the permeabilities, at 200 to 1,000 °C, by a factor of 5. With Kr too, the permeabilities' activation energies are off by 0.16 eV (19%). Ar's barriers are too high, and O₂'s and N₂'s too low. SiO₂ of ordinary density that was built by bond switching is too open: its permeabilities are about 30 times too high, and their activation energies just miss their mark of 25%. A looser set of four barriers to diffusion, whose real films may differ from these cells, is off by 44%, and misses its mark of 35%. He's in amorphous ZrSiO₄ is within 1%, and water's is too low by under 10% in SiO₂ and by about a quarter in porous SiCOH, but H₂'s in hydrogenated carbon is six times too high. Against membranes that probably have pores or defects, with no mark, the activation energies of He and H₂ in SiC:H are six to eight times too high, and in the most methylated SiCOH, He's is about 20% too high and CO₂'s a third of the measured one. So a deposited film may pass a gas far more easily than these cells do.", "known_errors": "These are of the barrier to permeation in r²SCAN+rVV10, with percentages of the values' mean size. A case's cells scatter by 0.42 eV (37%) on average, as a standard deviation, so a median of five is itself rough. In cells of 22 films, nearly all of light elements, eight k-points or single points in a second code (our DFT code) each moved it by under 0.01 eV (under 1%) on average. Relaxing at the final settings moved it by 0.02 eV (1%), mostly through one cell that fell by a fifth. In the learned potential, eight copies of the cell with one molecule lowered it by 0.04 eV (3%) on average, and by up to 0.12 eV, in the 20 that converged. A harder search from another seed gave the same value, to 0.03 eV, in 24 of 28 cells, a lower one in two, a higher one in one, and no path in one. ", "film_alone": {"atoms_in_a_cell": {"Si": 36, "O": 75, "H": 6}, "density_g_per_cm3": 2.19, "median_gap_at_Γ_eV": {"r²SCAN+rVV10": 6.13, "rev-vdW-DF2": 5.36, "PBE0-D3(BJ)": 8.2, "r²SCAN": 6.26}}, "definitions": "A cell's path is the lowest that was found on which the gas can go on without end, in any one direction, through the periodic film. A window is a narrow place between two voids, and a top is a maximum of the energy along a path. The barrier to permeation is the highest top's energy minus the free gas's, and is negative where the whole path lies below that. The barrier to diffusion is that top's energy minus the cell's lowest site's, for a gas that has come to equilibrium among the sites. The gas has to stay whole, with no new covalent bond, though it may bind to a metal's ion, and H₂O, NH₃, HF and H₂ to any cation. Nothing here includes pinholes, cracks, grain boundaries, pores wider than a cell or transport after a reaction, any of which can carry far more in a real film. The potential searched the windows, dropping any hop in which the gas reacts, and it alone shows that a path joins up. DFT converged those of its tops that could be the highest, and their rivals, and then relaxed to both sides of the highest. A ring is a loop of the film's bonds at that top. The gas is followed in straight lines from the top to the minima on both sides, and may cross the smallest ring well before or after the top, which counts only if that ring is still whole. A larger ring is also named if one was found around the gas at the top. A top's lowest vibration is taken for the one along the path, and is left out. The gas's vibrations are harmonic, with the film held. One whose force constant is negative or under 0.05 eV/Å² is listed as soft, and is raised to that wherever it's used. The film's strain energy is that of its atoms as they stand, with the gas taken away, minus the relaxed film's. Two of the film's atoms count as bonded up to 0.33 Å beyond their covalent radii's sum, but not a metal to a metal, Si or Ge, nor two cations that only share an edge. A bond is listed as broken or made only if their distance also changes by more than 0.5 Å.", "cells_with_a_value": 5, "doubts": ["Some of these results are doubtful; see the notes after them."], "median_barrier_to_permeation_eV": {"r²SCAN+rVV10": 0.46, "rev-vdW-DF2": 0.56, "PBE0-D3(BJ)": 0.6, "r²SCAN": 0.82}, "methods_with_dispersion_agree_on_that": {"on_the_sign": true, "spread_eV": 0.14, "as_a_percent_of_r²SCAN+rVV10's": 30}, "median_barrier_to_diffusion_eV": {"r²SCAN+rVV10": 0.94, "rev-vdW-DF2": 0.93, "PBE0-D3(BJ)": 0.96, "r²SCAN": 0.98}, "r²SCAN+rVV10's_medians_with_the_gas's_zero-point_energy_eV": {"permeation": 0.5, "diffusion": 0.95}, "rough_permeability": {"about": "By transition-state theory at each cell's highest top alone: (kT/h) × (q_top/q_gas) × exp(−E/kT) × L²/(3V) ÷ RT. E is the barrier to permeation with no zero-point energy, L the path's repeat and V the cell's volume. q_top is the partition function of the gas's vibrations there, less the lowest, and q_gas the free ideal gas's in a unit volume, both from the bottoms of their wells. Every method takes r²SCAN+rVV10's vibrations. For a dilute gas, the flux through a film is this times the difference in pressure, divided by the thickness. It leaves out other paths and tops, tunnelling, the film's own motion and any change in the film on heating. It's therefore uncertain by a power of ten at best, and by many where the barrier is high, the film is cold or the cells differ. At 25 °C the median cell's lowest site would be half full at about 1e4 Pa, above which the gas isn't dilute and this may not hold.", "median_log10_of_mol_per_m_s_Pa": {"25 °C": {"r²SCAN+rVV10": -24.1, "rev-vdW-DF2": -25.6, "PBE0-D3(BJ)": -26.3, "r²SCAN": -30.0}, "200 °C": {"r²SCAN+rVV10": -20.9, "rev-vdW-DF2": -21.8, "PBE0-D3(BJ)": -22.3, "r²SCAN": -24.6}, "400 °C": {"r²SCAN+rVV10": -19.2, "rev-vdW-DF2": -19.8, "PBE0-D3(BJ)": -20.2, "r²SCAN": -21.8}}, "r²SCAN+rVV10's_in_each_cell": {"25 °C": [-36.2, -19.8, -31.9, -20.0, -24.1], "200 °C": [-28.8, -18.3, -26.1, -18.4, -20.9], "400 °C": [-24.9, -17.4, -23.0, -17.6, -19.2]}}, "by_cell": {"cell 1": {"search": "The potential tried 72 windows and relaxed 70 hops among 53 sites, in 54,683 force calls. The path repeats after 11.8 Å. DFT was run at 3 of its 9 tops, and at 3 of rival paths.", "highest_top": {"energy_above_the_free_gas_eV": {"r²SCAN+rVV10": 1.14, "rev-vdW-DF2": 1.33, "PBE0-D3(BJ)": 1.32, "r²SCAN": 1.52}, "r²SCAN+rVV10": {"it_is": "a converged saddle", "zero-point_energy_above_the_free_gas's_eV": 0.05, "gas's_wavenumbers_per_cm": [160, 180, 210, 250, 610, 630, 1360, 2420], "gas's_bonds_Å": [1.167, 1.168], "nearest_contacts_Å": "C···O 2.44, O···O 2.60, O···O 2.63, O···H 2.66, C···O 2.66, O···O 2.74", "gas's_Bader_charge": -0.04, "from_its_centre_to_the_untouched_film's_nearest_atom_Å": 1.22, "film's_largest_move_Å": "H 2.05", "film's_strain_energy_eV": 0.93, "film's_bonds_changed": "none", "gas's_atoms_from_its_centre_Å": "C -0.01 0.01 0.00; O -0.48 -0.37 -1.00; O 0.48 0.36 1.00", "film's_atoms_within_4_Å_of_that_centre": "O -2.12 1.19 0.34; H 1.64 -1.95 -0.73; O -0.96 -2.04 1.40; O 0.91 -2.55 -0.52; O 0.62 1.24 -2.72; Si 0.29 -2.93 0.90; O 2.81 1.43 0.00; Si -1.74 2.72 -0.07; O 2.93 -1.06 -1.13; O -0.49 3.20 0.82; Si -3.35 0.17 0.11; O 2.97 -0.69 1.49; O -1.28 2.70 -1.62; Si 3.41 -0.08 0.06; Si -2.19 -1.53 2.29; Si -0.87 1.81 -2.90; O -3.31 -0.99 1.24; O -3.43 -0.50 -1.37; O -1.78 -0.31 3.26; O 1.39 -2.81 2.08; O -1.95 0.66 -3.19; H -0.63 3.32 1.78"}}, "barrier_to_diffusion_eV": {"r²SCAN+rVV10": 1.67, "rev-vdW-DF2": 1.71, "PBE0-D3(BJ)": 1.73, "r²SCAN": 1.73}, "the_step_across_that_top_in_r²SCAN+rVV10": {"gas's_move_Å": 3.0, "film's_largest_move_Å": 1.9, "smallest_ring_found_that_the_gas_passes_through": "Si₉O₉", "top_above_the_minima_on_its_two_sides,_at_the_relaxations'_settings_eV": [0.84, 0.3]}}, "cell 2": {"search": "The potential tried 72 windows and relaxed 68 hops among 50 sites, in 49,060 force calls. The path repeats after 11.9 Å. DFT was run at 6 of its 14 tops, and at 5 of rival paths.", "highest_top": {"energy_above_the_free_gas_eV": {"r²SCAN+rVV10": 0.19, "rev-vdW-DF2": 0.42, "PBE0-D3(BJ)": 0.31, "r²SCAN": 0.53}, "r²SCAN+rVV10": {"it_is": "a converged saddle", "zero-point_energy_above_the_free_gas's_eV": 0.04, "gas's_wavenumbers_per_cm": [90, 140, 200, 240, 620, 630, 1350, 2420], "gas's_bonds_Å": [1.161, 1.174], "nearest_contacts_Å": "O···H 1.83, O···O 2.62, O···O 2.65, O···O 2.75, C···O 2.80, O···H 2.81", "gas's_Bader_charge": -0.02, "from_its_centre_to_the_untouched_film's_nearest_atom_Å": 2.14, "film's_largest_move_Å": "O 0.89", "film's_strain_energy_eV": 0.39, "part_of_that_which_stays_once_the_film_is_relaxed_without_the_gas_eV": 0.04, "film's_bonds_changed": "none", "gas's_atoms_from_its_centre_Å": "C 0.00 0.00 0.01; O -0.89 0.71 0.26; O 0.89 -0.71 -0.26", "film's_atoms_within_4_Å_of_that_centre": "H 2.26 0.03 -1.23; O -1.01 0.17 -2.61; O -1.21 -0.71 2.44; O 1.79 1.56 1.57; H -0.47 -0.25 2.87; O -1.33 -2.16 -1.50; O -0.61 -2.86 0.92; O 0.95 2.99 -0.39; O -1.42 2.52 -1.60; O 2.72 0.69 -1.77; Si -1.14 -1.41 -2.89; Si -2.14 1.33 -2.40; Si -1.19 -2.31 2.32; O 2.85 -0.85 1.89; Si 0.09 3.11 -1.75; Si 2.39 0.52 2.65; Si -1.32 -3.36 -0.45; Si 1.89 3.04 0.91; O 0.84 2.28 -2.91; O -3.42 0.64 -1.68; O 1.18 0.22 3.68; Si 2.11 1.30 -3.13"}}, "barrier_to_diffusion_eV": {"r²SCAN+rVV10": 0.79, "rev-vdW-DF2": 0.93, "PBE0-D3(BJ)": 0.85, "r²SCAN": 0.83}, "the_step_across_that_top_in_r²SCAN+rVV10": {"gas's_move_Å": 3.4, "film's_largest_move_Å": 2.4, "smallest_ring_found_that_the_gas_passes_through": "Si₁₁O₁₁", "top_above_the_minima_on_its_two_sides,_at_the_relaxations'_settings_eV": [0.37, 0.47]}}, "cell 3": {"search": "The potential tried 71 windows and relaxed 58 hops among 60 sites, in 46,174 force calls. The path repeats after 12.2 Å. DFT was run at 6 of its 13 tops, and at 5 of rival paths.", "highest_top": {"energy_above_the_free_gas_eV": {"r²SCAN+rVV10": 0.88, "rev-vdW-DF2": 1.15, "PBE0-D3(BJ)": 1.08, "r²SCAN": 1.26}, "r²SCAN+rVV10": {"it_is": "a converged saddle", "zero-point_energy_above_the_free_gas's_eV": 0.05, "gas's_wavenumbers_per_cm": [140, 200, 250, 290, 580, 620, 1370, 2440], "gas's_bonds_Å": [1.161, 1.169], "nearest_contacts_Å": "O···H 2.18, C···O 2.45, C···O 2.45, O···O 2.52, C···O 2.59, O···O 2.61", "gas's_Bader_charge": -0.06, "from_its_centre_to_the_untouched_film's_nearest_atom_Å": 1.91, "film's_largest_move_Å": "H 0.85", "film's_strain_energy_eV": 0.56, "film's_bonds_changed": "none", "gas's_atoms_from_its_centre_Å": "C 0.01 0.02 0.00; O 0.64 -0.11 0.97; O -0.64 0.10 -0.97", "film's_atoms_within_4_Å_of_that_centre": "O -1.92 -0.56 1.39; O 1.81 1.20 -1.18; O -1.17 1.95 1.24; Si -1.90 0.84 2.17; Si -1.87 -2.17 1.37; Si 1.43 0.84 -2.73; H -0.74 0.88 -3.00; O 1.39 -0.77 -2.86; O 3.12 0.26 0.96; O -0.41 -2.73 1.87; O 1.84 -2.66 -1.07; Si 3.24 1.00 -0.45; O -2.11 -2.69 -0.15; O -0.50 -2.55 -2.23; Si -1.37 3.19 0.24; Si 1.06 -2.29 -2.45; O 0.00 1.46 -3.20; O -2.66 -1.05 -2.17; O 2.09 -1.79 2.33; O 0.00 3.63 -0.49; Si -2.03 -2.50 -1.75; O -1.06 0.76 3.55; O -2.55 2.75 -0.80; Si 3.40 -1.20 1.60; Si 0.83 -2.61 2.91"}}, "barrier_to_diffusion_eV": {"r²SCAN+rVV10": 1.28, "rev-vdW-DF2": 1.46, "PBE0-D3(BJ)": 1.35, "r²SCAN": 1.32}, "the_step_across_that_top_in_r²SCAN+rVV10": {"gas's_move_Å": 1.4, "film's_largest_move_Å": 0.5, "smallest_ring_found_that_the_gas_passes_through": "Si₁₁O₁₁", "top_above_the_minima_on_its_two_sides,_at_the_relaxations'_settings_eV": [0.21, 0.1]}}, "cell 4": {"search": "The potential tried 71 windows and relaxed 40 hops among 40 sites, in 22,664 force calls. The path repeats after 12.1 Å. DFT was run at 4 of its 7 tops, and at 3 of rival paths.", "highest_top": {"energy_above_the_free_gas_eV": {"r²SCAN+rVV10": 0.19, "rev-vdW-DF2": 0.44, "PBE0-D3(BJ)": 0.35, "r²SCAN": 0.54}, "r²SCAN+rVV10": {"it_is": "a converged saddle", "zero-point_energy_above_the_free_gas's_eV": 0.04, "gas's_wavenumbers_per_cm": [110, 150, 220, 230, 620, 630, 1360, 2430], "gas's_bonds_Å": [1.165, 1.168], "nearest_contacts_Å": "C···O 2.59, O···O 2.67, C···O 2.68, O···O 2.69, O···O 2.69, O···O 2.69", "gas's_Bader_charge": -0.04, "from_its_centre_to_the_untouched_film's_nearest_atom_Å": 2.44, "film's_largest_move_Å": "O 0.24", "film's_strain_energy_eV": 0.17, "film's_bonds_changed": "none", "gas's_atoms_from_its_centre_Å": "C -0.01 -0.01 0.01; O -0.82 0.81 -0.18; O 0.83 -0.80 0.17", "film's_atoms_within_4_Å_of_that_centre": "O -1.91 -1.41 1.09; O -0.12 -1.10 -2.44; O 2.26 0.51 2.03; O -0.41 1.52 -2.74; O 0.86 2.66 1.50; Si 0.49 0.24 -3.13; O -2.10 1.03 2.15; O 0.54 -1.36 2.87; H -2.39 -2.18 0.74; O 2.01 0.50 -2.63; Si -2.53 -0.52 2.29; Si 2.35 2.05 1.61; Si 0.33 -2.67 -2.31; O -0.15 3.45 -0.89; O 1.58 -2.91 -1.33; Si 1.68 -0.32 3.29; Si -0.09 3.69 0.69; O 3.05 2.22 0.18; Si -0.39 3.12 -2.45"}}, "barrier_to_diffusion_eV": {"r²SCAN+rVV10": 0.72, "rev-vdW-DF2": 0.88, "PBE0-D3(BJ)": 0.81, "r²SCAN": 0.77}, "the_step_across_that_top_in_r²SCAN+rVV10": {"gas's_move_Å": 2.2, "film's_largest_move_Å": 0.6, "smallest_ring_found_that_the_gas_passes_through": "Si₁₀O₁₀", "top_above_the_minima_on_its_two_sides,_at_the_relaxations'_settings_eV": [0.11, 0.36]}}, "cell 5": {"search": "The potential tried 73 windows and relaxed 80 hops among 50 sites, in 71,293 force calls. The path repeats after 12.0 Å. DFT was run at 5 of its 9 tops, and at 11 of rival paths. It found a dip beside the highest, and so searched on beyond that.", "highest_top": {"energy_above_the_free_gas_eV": {"r²SCAN+rVV10": 0.46, "rev-vdW-DF2": 0.56, "PBE0-D3(BJ)": 0.6, "r²SCAN": 0.82}, "r²SCAN+rVV10": {"it_is": "a converged saddle", "zero-point_energy_above_the_free_gas's_eV": 0.03, "gas's_wavenumbers_per_cm": [70, 120, 190, 210, 620, 630, 1350, 2410], "gas's_bonds_Å": [1.168, 1.168], "nearest_contacts_Å": "O···H 1.97, O···H 2.02, C···O 2.56, O···O 2.78, O···O 2.80, O···O 2.96", "gas's_Bader_charge": -0.01, "from_its_centre_to_the_untouched_film's_nearest_atom_Å": 0.7, "film's_largest_move_Å": "H 2.17", "film's_strain_energy_eV": 0.85, "film's_bonds_changed": "none", "gas's_atoms_from_its_centre_Å": "C 0.01 0.00 0.01; O -0.31 -1.10 0.25; O 0.31 1.10 -0.26", "film's_atoms_within_4_Å_of_that_centre": "O 1.99 -0.17 1.61; H -1.91 -1.53 -0.81; H -0.42 2.93 0.19; O -1.72 1.26 -2.18; O 2.87 -0.66 -0.84; O 0.24 1.61 2.66; O -2.45 -1.18 -1.53; O -0.32 -0.67 -3.16; O -2.01 0.38 2.54; Si -1.83 -0.28 -2.70; Si 3.27 -0.02 0.61; Si 1.57 0.71 2.89; O 2.10 0.44 -3.11; Si -1.27 1.66 3.20; O 3.47 1.57 0.42; O -0.90 3.75 0.34"}}, "barrier_to_diffusion_eV": {"r²SCAN+rVV10": 0.94, "rev-vdW-DF2": 0.86, "PBE0-D3(BJ)": 0.96, "r²SCAN": 0.98}, "the_step_across_that_top_in_r²SCAN+rVV10": {"gas's_move_Å": 1.5, "film's_largest_move_Å": 1.3, "smallest_ring_found_that_the_gas_passes_through": "our search found none, but can miss a large one", "top_above_the_minima_on_its_two_sides,_at_the_relaxations'_settings_eV": [0.02, 0.26]}}}, "notes_on_the_results": {"doubts": ["The search in cell 1 stopped at its limit, so a lower path is more likely to have been missed there.", "The search in cell 2 stopped at its limit, so a lower path is more likely to have been missed there.", "The search in cell 5 stopped at its limit, so a lower path is more likely to have been missed there."]}, "run_times": ["r²SCAN+rVV10 relaxation and vibrations of the free gas, in VASP (3 atoms): 608 s on 16 vCPUs (Intel Xeon).", "single points in r²SCAN+rVV10, then rev-vdW-DF2, then r²SCAN, then PBE0-D3(BJ), in VASP, 16 runs (3 to 120 atoms): 222 to 2,188 s each on 16 vCPUs (AMD EPYC, Intel Xeon).", "r²SCAN+rVV10 relaxation of the film alone, in VASP, 9 runs (117 atoms): 204 to 1,001 s each on 16 vCPUs (AMD EPYC, Intel Xeon).", "the search for sites and paths with the learned potential PET-MAD-S 1.6, 5 runs (120 atoms): 4,236 to 10,506 s each on 16 vCPUs (AMD EPYC, Intel Xeon).", "r²SCAN+rVV10 relaxation of the gas at a site, in VASP, 20 runs (120 atoms): 212 to 1,352 s each on 16 vCPUs (AMD EPYC, Intel Xeon).", "r²SCAN+rVV10 search for the saddle at a top, in VASP, 52 runs (120 atoms): 334 to 2,975 s each on 16 vCPUs (AMD EPYC, Intel Xeon).", "r²SCAN+rVV10 relaxations from both sides of the highest top, in VASP, 6 runs (120 atoms): 701 to 1,865 s each on 16 vCPUs (AMD EPYC).", "single points in r²SCAN+rVV10, in VASP, 10 runs (117 atoms): 224 to 457 s each on 16 vCPUs (AMD EPYC, Intel Xeon).", "r²SCAN+rVV10 vibrations of the gas in the held film, in VASP, 10 runs (120 atoms): 925 to 2,498 s each on 16 vCPUs (AMD EPYC, Intel Xeon)."]}